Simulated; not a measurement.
{"formula": "Zr5Ga3O", "space_group": "P6_3/mcm", "property": "optical response and colour of a metal", "method": {"name": "r²SCAN", "program": "dft", "known_error": "In our tests on 21 metals, its reflectance near 633 nm missed the measured one by 4 percentage points in the median, but by 19 to 28 in copper, TiN and AuAl₂, and in an earlier test by 38 in VN."}, "notes": ["The spectrum is that of independent particles, without local fields or spin–orbit coupling. The free electrons' damping isn't calculated, but taken as 0.1 eV. The transitions between bands are smeared by 0.1 eV, and their lifetimes, which would smooth peaks and dips, are left out.", "A reflectance is a flat surface's at normal incidence, and the colour is that of its mirror reflection in daylight. They and ε are means over polarisations. The film is free-standing and has that mean ε, and the sunlight is AM1.5G. The sphere is far smaller than the wavelength, and a value for a range is a mean over photon energy.", "The lowest plasmon is taken as the first energy at which ε₁ rises through zero with an ε₂ under 2, or under 5 if that zero is sharp. The strongest peak of energy loss can lie far higher. Over 8 eV ε₁ often grazes zero, so the plasmon can be many eV wide, and another zero could have counted. Its energy hasn't been tested against measurement."], "structure": {"cell": {"a": 8.041, "c": 5.711}, "sites": [["Zr", "4d", "1/3", "2/3", 0], ["Zr", "6g", 0.2343, 0, 0.25], ["Ga", "6g", 0.6, 0, 0.25], ["O", "2b", 0, 0, 0]], "relaxed_in": "r²SCAN", "starting_structure": "a guess, made by putting other elements into another crystal's structure, and relaxing or resizing it with learned potentials"}, "values": {"unscreened_plasma_energy_of_free_electrons_eV": 2.42, "least_unscreened_plasma_energy_over_polarisations_eV": 2.13, "polarisation_of_plasmon_and_onset": "along c", "lowest_plasmon_eV": 16.26, "interband_onset_eV": null, "reflectance_percent": {"450 nm": 48, "550 nm": 48, "633 nm": 50, "650 nm": 50}, "permittivity_at_633_nm": {"ε1": 4.9, "ε2": 20}, "interband_ε2": {"0.5 eV": 51, "0.75 eV": 38, "1 eV": 29, "1.25 eV": 24, "1.5 eV": 21, "2 eV": 19, "3 eV": 15, "5 eV": 8.3}, "colour_CIELAB": {"L*": 75, "a*": 1, "b*": 0, "C*": 1}, "sunlight_absorbed_by_an_opaque_piece_percent": 48, "daylight_through_a_10_nm_film_percent": 25, "width_of_hyperbolic_range_eV": 0.0, "absorption_of_a_small_sphere_in_water_um2_per_um3": {"400 to 700 nm": 14, "700 to 1350 nm": 5.3}, "mean_interband_ε2_from_800_to_2500_nm": 31}, "ground_state": {"method": "r²SCAN", "program": "dft", "energy_above_hull_meV_per_atom": 0, "magnetic_order": "none"}, "notes_on_the_results": {"notes": ["The free electrons' plasma energy is 2.42 eV (2.1 across c and 2.9 along c). The plasmon is given for light polarised along c, where the crystal conducts best. That polarisation's ε₁ first rises through zero at 0.66 eV, but with an ε₂ of 43 that is too damped to count as a plasmon. The lowest zero that is sharp, or has little loss, is the plasmon at 16.26 eV.", "Up to 8 eV, the mean ε₂ of the transitions between bands has a local peak of 10 at 6.0 eV. For light polarised along c, the ε₂ of the transitions between bands is already over 1 at 0.3 eV, the lowest energy that is looked at, so no onset is given. A clear window, in which it stays under 1 just above the plasmon, is looked for only where the plasmon lies under 5 eV.", "At 633 nm, depending on the polarisation, it reflects 48% across c and 53% along c, a contrast of 5 points.", "The absorption of a small sphere of it in water has no strong, clear peak between 0.5 and 5 eV, but rises to 53 μm² per μm³ by 5 eV. The sphere's plasmon needs ε₁ near −3.5 and a small ε₂.", "From 3.12 eV to 3.88 eV, ε₁ is negative for one polarisation and positive for another, and that is the widest of several such stretches. But to count as hyperbolic it has to be larger in size than ε₂ in both, and no such range is 0.05 eV wide. Within that stretch it comes nearest at 3.69 eV, where ε is 1.0 + 10i across c and −1.0 + 9.8i along c."]}, "run_times": {"this_property": ["r²SCAN single point with independent-particle optics (18 atoms, 288 k-points, 144 empty bands): 49 min on 4 vCPUs (AMD EPYC)."]}}